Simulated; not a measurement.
{"formula": "HfAs2", "space_group": "Pnma", "property": "optical response and colour of a metal", "method": {"name": "r²SCAN", "program": "dft", "known_error": "In our tests on 21 metals, its reflectance near 633 nm missed the measured one by 4 percentage points in the median, but by 19 to 28 in copper, TiN and AuAl₂, and in an earlier test by 38 in VN."}, "notes": ["The spectrum is that of independent particles, without local fields or spin–orbit coupling. The free electrons' damping isn't calculated, but taken as 0.1 eV. The transitions between bands are smeared by 0.1 eV, and their lifetimes, which would smooth peaks and dips, are left out.", "A reflectance is a flat surface's at normal incidence, and the colour is that of its mirror reflection in daylight. They and ε are means over polarisations. The film is free-standing and has that mean ε, and the sunlight is AM1.5G. The sphere is far smaller than the wavelength, and a value for a range is a mean over photon energy. The dip is the lowest clear local minimum from 390 to 750 nm, and its place is only rough.", "The lowest plasmon is taken as the first energy at which ε₁ rises through zero with an ε₂ under 2, or under 5 if that zero is sharp. The strongest peak of energy loss can lie far higher. Over 8 eV ε₁ often grazes zero, so the plasmon can be many eV wide, and another zero could have counted. Its energy hasn't been tested against measurement."], "caution": "The crystal's structure or ground state is in some doubt; see the notes after the results.", "structure": {"cell": {"a": 6.801, "b": 3.697, "c": 8.975}, "sites": [["Hf", "4c", 0.2262, 0.25, 0.1618], ["As", "4c", 0.0816, 0.25, 0.8522], ["As", "4c", 0.1183, 0.25, 0.4579]], "relaxed_in": "r²SCAN", "starting_structure": "a calculated one from the Materials Project"}, "values": {"unscreened_plasma_energy_of_free_electrons_eV": 1.59, "least_unscreened_plasma_energy_over_polarisations_eV": 1.15, "polarisation_of_plasmon_and_onset": "along a", "lowest_plasmon_eV": 19.82, "interband_onset_eV": null, "reflectance_percent": {"450 nm": 50, "550 nm": 50, "633 nm": 49, "650 nm": 50}, "permittivity_at_633_nm": {"ε1": 14, "ε2": 19}, "dip_in_reflectance": {"wavelength_nm": 610, "reflectance_percent": 49}, "interband_ε2": {"0.5 eV": 21, "0.75 eV": 28, "1 eV": 34, "1.25 eV": 28, "1.5 eV": 22, "2 eV": 19, "3 eV": 23, "5 eV": 16}, "colour_CIELAB": {"L*": 76, "a*": -1, "b*": 0, "C*": 1}, "sunlight_absorbed_by_an_opaque_piece_percent": 48, "daylight_through_a_10_nm_film_percent": 20, "width_of_hyperbolic_range_eV": 0.0, "absorption_of_a_small_sphere_in_water_um2_per_um3": {"400 to 700 nm": 8.0, "700 to 1350 nm": 3.1}, "mean_interband_ε2_from_800_to_2500_nm": 28}, "ground_state": {"method": "r²SCAN", "program": "dft", "energy_above_hull_meV_per_atom": 0, "magnetic_order": "none"}, "notes_on_the_results": {"notes": ["The free electrons' plasma energy is 1.59 eV (1.8 along a, 1.7 along b and 1.2 along c). The plasmon is given for light polarised along a, where the crystal conducts best. That polarisation's ε₁ first rises through zero at 0.22 eV, but with an ε₂ of 43 that is too damped to count as a plasmon. The lowest zero that is sharp, or has little loss, is the plasmon at 19.82 eV.", "Up to 8 eV, the mean ε₂ of the transitions between bands has local peaks of 34 at 1.0 eV and 25 at 3.4 eV. For light polarised along a, the ε₂ of the transitions between bands is already over 1 at 0.3 eV, the lowest energy that is looked at, so no onset is given. A clear window, in which it stays under 1 just above the plasmon, is looked for only where the plasmon lies under 5 eV.", "At 633 nm, depending on the polarisation, it reflects 50% along a, 50% along b and 47% along c, a contrast of 3 points.", "The absorption of a small sphere of it in water has no strong, clear peak between 0.5 and 5 eV, but rises to 33 μm² per μm³ by 5 eV. The sphere's plasmon needs ε₁ near −3.5 and a small ε₂.", "From 3.61 eV to 4.99 eV, ε₁ is negative for one polarisation and positive for another. But to count as hyperbolic it has to be larger in size than ε₂ in both, and no such range is 0.05 eV wide. Within that stretch it comes nearest at 4.16 eV, where ε is −1.7 + 21i along a, −3.4 + 19i along b and 1.2 + 16i along c.", "The remaining notes are on the crystal's structure and ground state.", "Learned potentials relaxed some other structures of this formula and put them higher, and DFT didn't calculate them, so one may still be lower."]}, "run_times": {"this_property": ["r²SCAN single point with independent-particle optics (12 atoms, 270 k-points, 86 empty bands): 51 min on 4 vCPUs (AMD EPYC)."]}}